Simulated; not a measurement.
{"material": "amorphous Y₀.₉Nb₀.₁O₁.₆ on GaN", "family": "amorphous insulators on GaN and silicon carbide", "design": {"channel": "GaN", "host": "Y", "guest": "Nb", "share": 0.1, "nitrogen": 0}, "what": "one periodic stack of amorphous Y₀.₉Nb₀.₁O₁.₆ and GaN(0001), with two interfaces", "formula": "Ga120Nb4Y36H18N120O73", "method": "Quenched from the melt with the learned potential PET-MAD, and partly relaxed in r²SCAN with the channel's inner planes held. The barriers use this stack's line-up, HSE06 edges for the channel, and dielectric-dependent PBE0 edges for the vibrating glass. The channel is two mirrored halves, whose backs are capped with hydrogen and face each other across a gap.", "check_against_measurements": {"summary": "Barriers for holes were compared with 18 photoemission values from three groups, mostly of simple oxides on GaN. A change of insulator within one group's values was 0.63 eV off, against 1.03 eV for predicting no change, but among the metal oxides alone it was hardly better than predicting no change. Barriers for electrons failed the same check (1.6 eV off, no better than no change), and oxynitrides, the interface's own dipole and the other properties are unchecked.", "properties": {"barrier for holes": {"bar": "missed, with an error in a change of 0.63 eV, where 0.5 was allowed and predicting no change gives 1.03", "least_change_taken_as_resolved": "0.65 eV"}}, "failed": {"barrier for electrons": "an error in a change of 1.63 eV, against a bar of 0.50 and 1.60 for predicting no change"}}, "known_limit": "Against 12 measured cases on GaN and SiC, ten of this method's conduction edges were within about 0.8 eV, as often high as low. MgO's was about 3 eV too low, and that of an oxide of Al and Ti 1.5 eV too high. So a change in the barrier for electrons between insulators was no better than predicting none.", "caveats": ["By our own rule, a cell is partly crystallised if its cations' strongest Bragg peak is over half a perfect crystal's. Glassy ones have 0.15 to 0.4 of it, and some lie between.", "The hybrid's gaps of these glasses can miss those of real films by about 2 eV either way. Silica's is 9.9 eV against a measured 8.9 (Afanas'ev and Stesmans, 2000), and MgO's barriers on GaN are 2.3 eV for holes and 0.1 for electrons, against a measured 1.2 and 2.8 (Supardan and colleagues, 2019)."], "quench_ps": 13.8, "partly_crystallised": false, "strongest_bragg_peak_of_the_cations": 0.346, "barriers_ev": {"electrons": 1.233, "holes": 1.308}, "r2scan_gap_at_one_k_point_ev": 2.227, "largest_force_left_ev_angstrom": 0.445, "structure_from_learned_potential": {"lattice_angstrom": [[9.567, 5.524, 0.0], [-9.567, 5.524, 0.0], [0.0, 0.0, 45.719]], "sites_fractional": [["Ga", 0.0022, 0.4974, 0.6136], ["Ga", 0.1675, 0.828, 0.6149], ["Ga", 0.998, 0.0008, 0.6123], ["Ga", 0.1692, 0.3277, 0.6162], ["Ga", 0.3301, 0.6554, 0.6141], ["Ga", 0.3266, 0.1534, 0.614], ["Ga", 0.497, 0.4912, 0.6134], ["Ga", 0.6644, 0.8311, 0.6121], ["Ga", 0.5014, 0.0001, 0.6118], ["Ga", 0.6697, 0.3375, 0.6141], ["Ga", 0.8341, 0.6697, 0.6153], ["Ga", 0.8347, 0.169, 0.6125], ["N", 0.168, 0.6637, 0.5997], ["N", 0.3315, 0.9925, 0.5989], ["N", 0.1655, 0.1638, 0.5994], ["N", 0.3321, 0.4929, 0.5996], ["N", 0.4967, 0.8278, 0.6001], ["N", 0.4966, 0.3239, 0.6001], ["N", 0.6648, 0.6637, 0.6003], ["N", 0.8298, 0.9986, 0.5991], ["N", 0.6687, 0.1691, 0.5995], ["N", 0.8367, 0.504, 0.6001], ["N", 0.002, 0.8339, 0.6007], ["N", 0.004, 0.3309, 0.6001], ["Ga", 0.1671, 0.6667, 0.5571], ["Ga", 0.3324, 0.999, 0.5567], ["Ga", 0.167, 0.1673, 0.557], ["Ga", 0.3328, 0.4987, 0.5571], ["Ga", 0.4989, 0.832, 0.5569], ["Ga", 0.4994, 0.3316, 0.5573], ["Ga", 0.6666, 0.6658, 0.5571], ["Ga", 0.833, 0.0, 0.5564], ["Ga", 0.6671, 0.1676, 0.5567], ["Ga", 0.834, 0.5008, 0.5573], ["Ga", 0.0006, 0.833, 0.5574], ["Ga", 0.0015, 0.3334, 0.5572], ["N", 0.0, 0.5, 0.5429], ["N", 0.1667, 0.8333, 0.5429], ["N", 0.0, 0.0, 0.5429], ["N", 0.1667, 0.3333, 0.5429], ["N", 0.3333, 0.6667, 0.5429], ["N", 0.3333, 0.1667, 0.5429], ["N", 0.5, 0.5, 0.5429], ["N", 0.6667, 0.8333, 0.5429], ["N", 0.5, 0.0, 0.5429], ["N", 0.6667, 0.3333, 0.5429], ["N", 0.8333, 0.6667, 0.5429], ["N", 0.8333, 0.1667, 0.5429], ["Ga", 0.0, 0.5, 0.5001], ["Ga", 0.1667, 0.8333, 0.5001], ["Ga", 0.0, 0.0, 0.5001], ["Ga", 0.1667, 0.3333, 0.5001], ["Ga", 0.3333, 0.6667, 0.5001], ["Ga", 0.3333, 0.1667, 0.5001], ["Ga", 0.5, 0.5, 0.5001], ["Ga", 0.6667, 0.8333, 0.5001], ["Ga", 0.5, 0.0, 0.5001], ["Ga", 0.6667, 0.3333, 0.5001], ["Ga", 0.8333, 0.6667, 0.5001], ["Ga", 0.8333, 0.1667, 0.5001], ["N", 0.1667, 0.6667, 0.4861], ["N", 0.3333, 1.0, 0.4861], ["N", 0.1667, 0.1667, 0.4861], ["N", 0.3333, 0.5, 0.4861], ["N", 0.5, 0.8333, 0.4861], ["N", 0.5, 0.3333, 0.4861], ["N", 0.6667, 0.6667, 0.4861], ["N", 0.8333, 1.0, 0.4861], ["N", 0.6667, 0.1667, 0.4861], ["N", 0.8333, 0.5, 0.4861], ["N", 0.0, 0.8333, 0.4861], ["N", 1.0, 0.3333, 0.4861], ["Ga", 0.1667, 0.6667, 0.4433], ["Ga", 0.3333, 1.0, 0.4433], ["Ga", 0.1667, 0.1667, 0.4433], ["Ga", 0.3333, 0.5, 0.4433], ["Ga", 0.5, 0.8333, 0.4433], ["Ga", 0.5, 0.3333, 0.4433], ["Ga", 0.6667, 0.6667, 0.4433], ["Ga", 0.8333, 1.0, 0.4433], ["Ga", 0.6667, 0.1667, 0.4433], ["Ga", 0.8333, 0.5, 0.4433], ["Ga", 0.0, 0.8333, 0.4433], ["Ga", 1.0, 0.3333, 0.4433], ["N", 0.0, 0.5, 0.4293], ["N", 0.1667, 0.8333, 0.4293], ["N", 0.0, 0.0, 0.4293], ["N", 0.1667, 0.3333, 0.4293], ["N", 0.3333, 0.6667, 0.4293], ["N", 0.3333, 0.1667, 0.4293], ["N", 0.5, 0.5, 0.4293], ["N", 0.6667, 0.8333, 0.4293], ["N", 0.5, 0.0, 0.4293], ["N", 0.6667, 0.3333, 0.4293], ["N", 0.8333, 0.6667, 0.4293], ["N", 0.8333, 0.1667, 0.4293], ["Ga", 0.0, 0.5, 0.3865], ["Ga", 0.1667, 0.8333, 0.3865], ["Ga", 0.0, 0.0, 0.3865], ["Ga", 0.1667, 0.3333, 0.3865], ["Ga", 0.3333, 0.6667, 0.3865], ["Ga", 0.3333, 0.1667, 0.3865], ["Ga", 0.5, 0.5, 0.3865], ["Ga", 0.6667, 0.8333, 0.3865], ["Ga", 0.5, 0.0, 0.3865], ["Ga", 0.6667, 0.3333, 0.3865], ["Ga", 0.8333, 0.6667, 0.3865], ["Ga", 0.8333, 0.1667, 0.3865], ["N", 0.1667, 0.6667, 0.3725], ["N", 0.3333, 1.0, 0.3725], ["N", 0.1667, 0.1667, 0.3725], ["N", 0.3333, 0.5, 0.3725], ["N", 0.5, 0.8333, 0.3725], ["N", 0.5, 0.3333, 0.3725], ["N", 0.6667, 0.6667, 0.3725], ["N", 0.8333, 1.0, 0.3725], ["N", 0.6667, 0.1667, 0.3725], ["N", 0.8333, 0.5, 0.3725], ["N", 0.0, 0.8333, 0.3725], ["N", 1.0, 0.3333, 0.3725], ["H", 0.3333, 1.0, 0.3502], ["H", 0.1667, 0.1667, 0.3502], ["H", 0.3333, 0.5, 0.3502], ["H", 0.5, 0.8333, 0.3502], ["H", 0.6667, 0.6667, 0.3502], ["H", 0.6667, 0.1667, 0.3502], ["H", 0.8333, 0.5, 0.3502], ["H", 0.0, 0.8333, 0.3502], ["H", 1.0, 0.3333, 0.3502], ["Ga", 0.0005, 0.499, 0.0002], ["Ga", 0.1651, 0.8356, 0.9999], ["Ga", 0.9961, 0.0011, 0.9986], ["Ga", 0.1733, 0.3386, 0.9992], ["Ga", 0.3316, 0.6718, 0.0013], ["Ga", 0.3352, 0.1719, 0.9969], ["Ga", 0.505, 0.5092, 0.997], ["Ga", 0.6666, 0.8383, 0.9997], ["Ga", 0.4983, 0.0003, 0.9992], ["Ga", 0.6679, 0.3352, 0.0082], ["Ga", 0.8351, 0.6693, 0.0012], ["Ga", 0.834, 0.1662, 0.0015], ["N", 0.1627, 0.6679, 0.0146], ["N", 0.3338, 0.0049, 0.013], ["N", 0.1686, 0.1691, 0.0128], ["N", 0.3391, 0.5063, 0.0135], ["N", 0.4997, 0.837, 0.0145], ["N", 0.501, 0.3393, 0.0127], ["N", 0.6675, 0.6702, 0.0137], ["N", 0.8326, 0.0007, 0.0151], ["N", 0.6641, 0.1661, 0.0146], ["N", 0.8352, 0.5012, 0.0152], ["N", 0.0006, 0.8364, 0.0143], ["N", 0.0032, 0.3344, 0.0142], ["Ga", 0.1663, 0.6672, 0.0569], ["Ga", 0.3334, 0.0009, 0.056], ["Ga", 0.1665, 0.1666, 0.0557], ["Ga", 0.3342, 0.5007, 0.0563], ["Ga", 0.5005, 0.8338, 0.0568], ["Ga", 0.4973, 0.334, 0.0569], ["Ga", 0.6662, 0.667, 0.0563], ["Ga", 0.8336, 0.9993, 0.057], ["Ga", 0.6661, 0.1643, 0.0578], ["Ga", 0.8357, 0.5021, 0.058], ["Ga", 0.0007, 0.8346, 0.0567], ["Ga", 0.0012, 0.3336, 0.0566], ["N", 0.0, 0.5, 0.0708], ["N", 0.1667, 0.8333, 0.0708], ["N", 0.0, 0.0, 0.0708], ["N", 0.1667, 0.3333, 0.0708], ["N", 0.3333, 0.6667, 0.0708], ["N", 0.3333, 0.1667, 0.0708], ["N", 0.5, 0.5, 0.0708], ["N", 0.6667, 0.8333, 0.0708], ["N", 0.5, 0.0, 0.0708], ["N", 0.6667, 0.3333, 0.0708], ["N", 0.8333, 0.6667, 0.0708], ["N", 0.8333, 0.1667, 0.0708], ["Ga", 0.0, 0.5, 0.1136], ["Ga", 0.1667, 0.8333, 0.1136], ["Ga", 0.0, 0.0, 0.1136], ["Ga", 0.1667, 0.3333, 0.1136], ["Ga", 0.3333, 0.6667, 0.1136], ["Ga", 0.3333, 0.1667, 0.1136], ["Ga", 0.5, 0.5, 0.1136], ["Ga", 0.6667, 0.8333, 0.1136], ["Ga", 0.5, 0.0, 0.1136], ["Ga", 0.6667, 0.3333, 0.1136], ["Ga", 0.8333, 0.6667, 0.1136], ["Ga", 0.8333, 0.1667, 0.1136], ["N", 0.1667, 0.6667, 0.1276], ["N", 0.3333, 1.0, 0.1276], ["N", 0.1667, 0.1667, 0.1276], ["N", 0.3333, 0.5, 0.1276], ["N", 0.5, 0.8333, 0.1276], ["N", 0.5, 0.3333, 0.1276], ["N", 0.6667, 0.6667, 0.1276], ["N", 0.8333, 1.0, 0.1276], ["N", 0.6667, 0.1667, 0.1276], ["N", 0.8333, 0.5, 0.1276], ["N", 0.0, 0.8333, 0.1276], ["N", 1.0, 0.3333, 0.1276], ["Ga", 0.1667, 0.6667, 0.1704], ["Ga", 0.3333, 1.0, 0.1704], ["Ga", 0.1667, 0.1667, 0.1704], ["Ga", 0.3333, 0.5, 0.1704], ["Ga", 0.5, 0.8333, 0.1704], ["Ga", 0.5, 0.3333, 0.1704], ["Ga", 0.6667, 0.6667, 0.1704], ["Ga", 0.8333, 1.0, 0.1704], ["Ga", 0.6667, 0.1667, 0.1704], ["Ga", 0.8333, 0.5, 0.1704], ["Ga", 0.0, 0.8333, 0.1704], ["Ga", 1.0, 0.3333, 0.1704], ["N", 0.0, 0.5, 0.1844], ["N", 0.1667, 0.8333, 0.1844], ["N", 0.0, 0.0, 0.1844], ["N", 0.1667, 0.3333, 0.1844], ["N", 0.3333, 0.6667, 0.1844], ["N", 0.3333, 0.1667, 0.1844], ["N", 0.5, 0.5, 0.1844], ["N", 0.6667, 0.8333, 0.1844], ["N", 0.5, 0.0, 0.1844], ["N", 0.6667, 0.3333, 0.1844], ["N", 0.8333, 0.6667, 0.1844], ["N", 0.8333, 0.1667, 0.1844], ["Ga", 0.0, 0.5, 0.2272], ["Ga", 0.1667, 0.8333, 0.2272], ["Ga", 0.0, 0.0, 0.2272], ["Ga", 0.1667, 0.3333, 0.2272], ["Ga", 0.3333, 0.6667, 0.2272], ["Ga", 0.3333, 0.1667, 0.2272], ["Ga", 0.5, 0.5, 0.2272], ["Ga", 0.6667, 0.8333, 0.2272], ["Ga", 0.5, 0.0, 0.2272], ["Ga", 0.6667, 0.3333, 0.2272], ["Ga", 0.8333, 0.6667, 0.2272], ["Ga", 0.8333, 0.1667, 0.2272], ["N", 0.1667, 0.6667, 0.2412], ["N", 0.3333, 1.0, 0.2412], ["N", 0.1667, 0.1667, 0.2412], ["N", 0.3333, 0.5, 0.2412], ["N", 0.5, 0.8333, 0.2412], ["N", 0.5, 0.3333, 0.2412], ["N", 0.6667, 0.6667, 0.2412], ["N", 0.8333, 1.0, 0.2412], ["N", 0.6667, 0.1667, 0.2412], ["N", 0.8333, 0.5, 0.2412], ["N", 0.0, 0.8333, 0.2412], ["N", 1.0, 0.3333, 0.2412], ["H", 0.3333, 1.0, 0.2635], ["H", 0.1667, 0.1667, 0.2635], ["H", 0.3333, 0.5, 0.2635], ["H", 0.5, 0.8333, 0.2635], ["H", 0.6667, 0.6667, 0.2635], ["H", 0.6667, 0.1667, 0.2635], ["H", 0.8333, 0.5, 0.2635], ["H", 0.0, 0.8333, 0.2635], ["H", 1.0, 0.3333, 0.2635], ["O", 0.3239, 0.6357, 0.6548], ["Y", 0.3016, 0.2271, 0.798], ["O", 0.6746, 0.8447, 0.6553], ["Y", 0.6268, 0.6434, 0.6808], ["O", 0.9056, 0.7154, 0.7847], ["Y", 0.0939, 0.9386, 0.6808], ["O", 0.0362, 0.6902, 0.8378], ["O", 0.021, 0.2924, 0.7216], ["O", 0.6034, 0.0539, 0.8753], ["O", 0.7307, 0.8852, 0.8992], ["O", 0.382, 0.6636, 0.7773], ["O", 0.4618, 0.4725, 0.7125], ["Y", 0.6706, 0.9556, 0.7452], ["O", 0.8511, 0.1942, 0.9041], ["O", 0.2876, 0.1099, 0.6532], ["O", 0.1342, 0.1374, 0.8963], ["Y", 0.8712, 0.1136, 0.8091], ["Y", 0.6255, 0.1779, 0.6815], ["O", 0.4839, 0.2191, 0.7091], ["O", 0.7696, 0.3388, 0.7132], ["O", 0.8133, 0.1839, 0.7631], ["Y", 0.719, 0.7373, 0.8077], ["O", 0.2976, 0.0646, 0.8287], ["O", 0.2246, 0.8218, 0.7817], ["O", 0.5946, 0.752, 0.7227], ["Y", 0.3569, 0.8245, 0.6747], ["O", 0.1616, 0.463, 0.9016], ["O", 0.4972, 0.474, 0.6532], ["Y", 0.1579, 0.0243, 0.9327], ["O", 0.1329, 0.4688, 0.8378], ["O", 0.5546, 0.2776, 0.8798], ["O", 0.0821, 0.228, 0.7892], ["O", 0.6947, 0.3565, 0.6541], ["Y", 0.2024, 0.455, 0.7955], ["Y", 0.0472, 0.1228, 0.7449], ["Y", 0.1497, 0.4634, 0.6826], ["O", 0.3371, 0.9984, 0.9126], ["O", 0.3173, 0.6913, 0.9616], ["O", 0.8309, 0.6842, 0.6558], ["Y", 0.1723, 0.7051, 0.7406], ["O", 0.5906, 0.6719, 0.8474], ["Nb", 0.8157, 0.0057, 0.6745], ["Y", 0.1768, 0.3255, 0.8686], ["O", 0.0438, 0.4937, 0.7706], ["O", 0.5221, 0.0014, 0.7681], ["O", 0.9816, 0.4831, 0.9602], ["O", 0.4929, 0.9898, 0.9584], ["Y", 0.53, 0.4597, 0.8582], ["O", 0.1812, 0.7241, 0.9101], ["Y", 0.8984, 0.5274, 0.8049], ["Y", 0.8707, 0.5329, 0.6796], ["Y", 0.0972, 0.8812, 0.8088], ["O", 0.5164, 0.5222, 0.9559], ["O", 0.3881, 0.4176, 0.8978], ["Y", 0.9339, 0.9941, 0.8782], ["O", 0.9186, 0.5136, 0.888], ["O", 0.4507, 0.793, 0.9117], ["O", 0.8313, 0.1613, 0.6541], ["Nb", 0.4381, 0.5832, 0.7432], ["O", 0.1691, 0.8148, 0.6559], ["O", 0.3328, 0.4065, 0.7639], ["O", 0.9693, 0.1636, 0.8502], ["O", 0.1628, 0.0422, 0.7716], ["Y", 0.33, 0.0535, 0.7408], ["O", 0.8201, 0.1644, 0.9623], ["O", 0.68, 0.5602, 0.9011], ["O", 0.909, 0.8633, 0.8386], ["O", 0.0495, 0.8064, 0.7214], ["O", 0.648, 0.9157, 0.8165], ["Y", 0.8515, 0.7657, 0.7418], ["O", 0.7274, 0.528, 0.8312], ["Y", 0.6419, 0.206, 0.7874], ["O", 0.021, 0.5305, 0.7133], ["O", 0.9707, 0.005, 0.653], ["Y", 0.603, 0.407, 0.7382], ["Y", 0.9813, 0.639, 0.9319], ["O", 0.1976, 0.1197, 0.7125], ["Y", 0.3437, 0.5443, 0.9315], ["O", 0.9863, 0.9923, 0.9593], ["Nb", 0.3358, 0.8435, 0.9341], ["Y", 0.8606, 0.6654, 0.8679], ["Y", 0.5063, 0.3569, 0.9243], ["Y", 0.3485, 0.287, 0.6805], ["O", 0.1687, 0.8373, 0.959], ["O", 0.792, 0.2765, 0.8232], ["O", 0.5059, 0.0033, 0.6521], ["Y", 0.4122, 0.8428, 0.8016], ["O", 0.8407, 0.94, 0.77], ["O", 0.3372, 0.8882, 0.7171], ["O", 0.8343, 0.6505, 0.9618], ["O", 0.8937, 0.9603, 0.7088], ["O", 0.2994, 0.6036, 0.7198], ["Y", 0.6809, 0.0141, 0.9298], ["Nb", 0.9141, 0.3646, 0.7396], ["Y", 0.7695, 0.2775, 0.8718], ["O", 0.3512, 0.1936, 0.9568], ["O", 0.333, 0.3754, 0.8325], ["Y", 0.7435, 0.7393, 0.9328], ["O", 0.6153, 0.6079, 0.7658], ["O", 0.663, 0.8448, 0.96], ["Y", 0.9985, 0.3205, 0.9366], ["O", 0.3586, 0.8177, 0.8493], ["O", 0.1853, 0.3214, 0.6568], ["O", 0.4721, 0.2364, 0.7719], ["O", 0.7487, 0.5898, 0.7115], ["O", 0.1919, 0.3698, 0.9596], ["Y", 0.5636, 0.8408, 0.865], ["O", 0.0111, 0.4905, 0.6535], ["Y", 0.1498, 0.6235, 0.8676], ["O", 0.6985, 0.0393, 0.7019], ["O", 0.7711, 0.4057, 0.7666], ["O", 0.9558, 0.8169, 0.9062], ["Y", 0.4072, 0.0502, 0.8683]]}, "structure_after_r2scan": {"lattice_angstrom": [[9.567, 5.524, 0.0], [-9.567, 5.524, 0.0], [0.0, 0.0, 45.719]], "sites_fractional": [["Ga", 0.002, 0.4968, 0.6135], ["Ga", 0.1721, 0.8263, 0.6152], ["Ga", 0.9977, 0.9967, 0.6147], ["Ga", 0.1684, 0.3275, 0.6163], ["Ga", 0.3311, 0.6567, 0.614], ["Ga", 0.3297, 0.1547, 0.6144], ["Ga", 0.496, 0.4889, 0.6132], ["Ga", 0.664, 0.8291, 0.6121], ["Ga", 0.5004, 0.9996, 0.6114], ["Ga", 0.669, 0.3343, 0.6139], ["Ga", 0.8332, 0.666, 0.6151], ["Ga", 0.8346, 0.1672, 0.6125], ["N", 0.1683, 0.6614, 0.5993], ["N", 0.3315, 0.9933, 0.5986], ["N", 0.1646, 0.1613, 0.6006], ["N", 0.3317, 0.4923, 0.5996], ["N", 0.4976, 0.8279, 0.5998], ["N", 0.4975, 0.3234, 0.5997], ["N", 0.6642, 0.6619, 0.6002], ["N", 0.8317, 0.9969, 0.5998], ["N", 0.6697, 0.1677, 0.5992], ["N", 0.8358, 0.5011, 0.5999], ["N", 0.0032, 0.8318, 0.6015], ["N", 0.0034, 0.3298, 0.6001], ["Ga", 0.1671, 0.6665, 0.5571], ["Ga", 0.3323, 0.9992, 0.5567], ["Ga", 0.1666, 0.1666, 0.5577], ["Ga", 0.3326, 0.4987, 0.5572], ["Ga", 0.499, 0.8321, 0.5569], ["Ga", 0.4994, 0.3314, 0.5572], ["Ga", 0.6665, 0.6656, 0.5571], ["Ga", 0.8336, 0.9999, 0.5568], ["Ga", 0.6673, 0.1675, 0.5567], ["Ga", 0.8339, 0.5005, 0.5573], ["Ga", 0.001, 0.8332, 0.558], ["Ga", 0.0015, 0.3334, 0.5573], ["N", 0.0, 0.5, 0.5429], ["N", 0.1667, 0.8333, 0.5429], ["N", 0.0, 0.0, 0.5429], ["N", 0.1667, 0.3333, 0.5429], ["N", 0.3333, 0.6667, 0.5429], ["N", 0.3333, 0.1667, 0.5429], ["N", 0.5, 0.5, 0.5429], ["N", 0.6667, 0.8333, 0.5429], ["N", 0.5, 0.0, 0.5429], ["N", 0.6667, 0.3333, 0.5429], ["N", 0.8333, 0.6667, 0.5429], ["N", 0.8333, 0.1667, 0.5429], ["Ga", 0.0, 0.5, 0.5001], ["Ga", 0.1667, 0.8333, 0.5001], ["Ga", 0.0, 0.0, 0.5001], ["Ga", 0.1667, 0.3333, 0.5001], ["Ga", 0.3333, 0.6667, 0.5001], ["Ga", 0.3333, 0.1667, 0.5001], ["Ga", 0.5, 0.5, 0.5001], ["Ga", 0.6667, 0.8333, 0.5001], ["Ga", 0.5, 0.0, 0.5001], ["Ga", 0.6667, 0.3333, 0.5001], ["Ga", 0.8333, 0.6667, 0.5001], ["Ga", 0.8333, 0.1667, 0.5001], ["N", 0.1667, 0.6667, 0.4861], ["N", 0.3333, 1.0, 0.4861], ["N", 0.1667, 0.1667, 0.4861], ["N", 0.3333, 0.5, 0.4861], ["N", 0.5, 0.8333, 0.4861], ["N", 0.5, 0.3333, 0.4861], ["N", 0.6667, 0.6667, 0.4861], ["N", 0.8333, 1.0, 0.4861], ["N", 0.6667, 0.1667, 0.4861], ["N", 0.8333, 0.5, 0.4861], ["N", 0.0, 0.8333, 0.4861], ["N", 1.0, 0.3333, 0.4861], ["Ga", 0.1667, 0.6667, 0.4433], ["Ga", 0.3333, 1.0, 0.4433], ["Ga", 0.1667, 0.1667, 0.4433], ["Ga", 0.3333, 0.5, 0.4433], ["Ga", 0.5, 0.8333, 0.4433], ["Ga", 0.5, 0.3333, 0.4433], ["Ga", 0.6667, 0.6667, 0.4433], ["Ga", 0.8333, 1.0, 0.4433], ["Ga", 0.6667, 0.1667, 0.4433], ["Ga", 0.8333, 0.5, 0.4433], ["Ga", 0.0, 0.8333, 0.4433], ["Ga", 1.0, 0.3333, 0.4433], ["N", 0.0, 0.5, 0.4293], ["N", 0.1667, 0.8333, 0.4293], ["N", 0.0, 0.0, 0.4293], ["N", 0.1667, 0.3333, 0.4293], ["N", 0.3333, 0.6667, 0.4293], ["N", 0.3333, 0.1667, 0.4293], ["N", 0.5, 0.5, 0.4293], ["N", 0.6667, 0.8333, 0.4293], ["N", 0.5, 0.0, 0.4293], ["N", 0.6667, 0.3333, 0.4293], ["N", 0.8333, 0.6667, 0.4293], ["N", 0.8333, 0.1667, 0.4293], ["Ga", 0.0, 0.5, 0.3865], ["Ga", 0.1667, 0.8333, 0.3865], ["Ga", 0.0, 0.0, 0.3865], ["Ga", 0.1667, 0.3333, 0.3865], ["Ga", 0.3333, 0.6667, 0.3865], ["Ga", 0.3333, 0.1667, 0.3865], ["Ga", 0.5, 0.5, 0.3865], ["Ga", 0.6667, 0.8333, 0.3865], ["Ga", 0.5, 0.0, 0.3865], ["Ga", 0.6667, 0.3333, 0.3865], ["Ga", 0.8333, 0.6667, 0.3865], ["Ga", 0.8333, 0.1667, 0.3865], ["N", 0.1667, 0.6667, 0.3725], ["N", 0.3333, 1.0, 0.3725], ["N", 0.1667, 0.1667, 0.3725], ["N", 0.3333, 0.5, 0.3725], ["N", 0.5, 0.8333, 0.3725], ["N", 0.5, 0.3333, 0.3725], ["N", 0.6667, 0.6667, 0.3725], ["N", 0.8333, 1.0, 0.3725], ["N", 0.6667, 0.1667, 0.3725], ["N", 0.8333, 0.5, 0.3725], ["N", 0.0, 0.8333, 0.3725], ["N", 1.0, 0.3333, 0.3725], ["H", 0.3333, 1.0, 0.3502], ["H", 0.1667, 0.1667, 0.3502], ["H", 0.3333, 0.5, 0.3502], ["H", 0.5, 0.8333, 0.3502], ["H", 0.6667, 0.6667, 0.3502], ["H", 0.6667, 0.1667, 0.3502], ["H", 0.8333, 0.5, 0.3502], ["H", 0.0, 0.8333, 0.3502], ["H", 1.0, 0.3333, 0.3502], ["Ga", 0.0009, 0.5014, 0.0001], ["Ga", 0.1662, 0.838, 0.9999], ["Ga", 0.9934, 0.9981, 0.9982], ["Ga", 0.1689, 0.3383, 0.9984], ["Ga", 0.3338, 0.6753, 0.0005], ["Ga", 0.3366, 0.1748, 0.9973], ["Ga", 0.5041, 0.5104, 0.9973], ["Ga", 0.6665, 0.8392, 0.9996], ["Ga", 0.4993, 0.003, 0.9998], ["Ga", 0.6686, 0.3368, 0.0082], ["Ga", 0.8342, 0.6692, 0.0004], ["Ga", 0.8376, 0.1689, 0.0014], ["N", 0.165, 0.6705, 0.0141], ["N", 0.3345, 0.0071, 0.0132], ["N", 0.1664, 0.1688, 0.0121], ["N", 0.3366, 0.5066, 0.0129], ["N", 0.5007, 0.839, 0.0146], ["N", 0.5017, 0.341, 0.0131], ["N", 0.6679, 0.6714, 0.0136], ["N", 0.833, 0.0015, 0.0149], ["N", 0.6668, 0.1682, 0.0144], ["N", 0.8357, 0.503, 0.0151], ["N", 0.0002, 0.8355, 0.0142], ["N", 0.0034, 0.3375, 0.0145], ["Ga", 0.1667, 0.6675, 0.0566], ["Ga", 0.3332, 0.001, 0.0561], ["Ga", 0.1658, 0.1666, 0.0554], ["Ga", 0.3337, 0.5008, 0.0559], ["Ga", 0.5004, 0.8338, 0.0568], ["Ga", 0.4975, 0.3343, 0.057], ["Ga", 0.6665, 0.6674, 0.0562], ["Ga", 0.8336, 0.9993, 0.0568], ["Ga", 0.6665, 0.1646, 0.0576], ["Ga", 0.8359, 0.5026, 0.0579], ["Ga", 0.0004, 0.8343, 0.0565], ["Ga", 0.0013, 0.3341, 0.0567], ["N", 0.0, 0.5, 0.0708], ["N", 0.1667, 0.8333, 0.0708], ["N", 0.0, 0.0, 0.0708], ["N", 0.1667, 0.3333, 0.0708], ["N", 0.3333, 0.6667, 0.0708], ["N", 0.3333, 0.1667, 0.0708], ["N", 0.5, 0.5, 0.0708], ["N", 0.6667, 0.8333, 0.0708], ["N", 0.5, 0.0, 0.0708], ["N", 0.6667, 0.3333, 0.0708], ["N", 0.8333, 0.6667, 0.0708], ["N", 0.8333, 0.1667, 0.0708], ["Ga", 0.0, 0.5, 0.1136], ["Ga", 0.1667, 0.8333, 0.1136], ["Ga", 0.0, 0.0, 0.1136], ["Ga", 0.1667, 0.3333, 0.1136], ["Ga", 0.3333, 0.6667, 0.1136], ["Ga", 0.3333, 0.1667, 0.1136], ["Ga", 0.5, 0.5, 0.1136], ["Ga", 0.6667, 0.8333, 0.1136], ["Ga", 0.5, 0.0, 0.1136], ["Ga", 0.6667, 0.3333, 0.1136], ["Ga", 0.8333, 0.6667, 0.1136], ["Ga", 0.8333, 0.1667, 0.1136], ["N", 0.1667, 0.6667, 0.1276], ["N", 0.3333, 1.0, 0.1276], ["N", 0.1667, 0.1667, 0.1276], ["N", 0.3333, 0.5, 0.1276], ["N", 0.5, 0.8333, 0.1276], ["N", 0.5, 0.3333, 0.1276], ["N", 0.6667, 0.6667, 0.1276], ["N", 0.8333, 1.0, 0.1276], ["N", 0.6667, 0.1667, 0.1276], ["N", 0.8333, 0.5, 0.1276], ["N", 0.0, 0.8333, 0.1276], ["N", 1.0, 0.3333, 0.1276], ["Ga", 0.1667, 0.6667, 0.1704], ["Ga", 0.3333, 1.0, 0.1704], ["Ga", 0.1667, 0.1667, 0.1704], ["Ga", 0.3333, 0.5, 0.1704], ["Ga", 0.5, 0.8333, 0.1704], ["Ga", 0.5, 0.3333, 0.1704], ["Ga", 0.6667, 0.6667, 0.1704], ["Ga", 0.8333, 1.0, 0.1704], ["Ga", 0.6667, 0.1667, 0.1704], ["Ga", 0.8333, 0.5, 0.1704], ["Ga", 0.0, 0.8333, 0.1704], ["Ga", 1.0, 0.3333, 0.1704], ["N", 0.0, 0.5, 0.1844], ["N", 0.1667, 0.8333, 0.1844], ["N", 0.0, 0.0, 0.1844], ["N", 0.1667, 0.3333, 0.1844], ["N", 0.3333, 0.6667, 0.1844], ["N", 0.3333, 0.1667, 0.1844], ["N", 0.5, 0.5, 0.1844], ["N", 0.6667, 0.8333, 0.1844], ["N", 0.5, 0.0, 0.1844], ["N", 0.6667, 0.3333, 0.1844], ["N", 0.8333, 0.6667, 0.1844], ["N", 0.8333, 0.1667, 0.1844], ["Ga", 0.0, 0.5, 0.2272], ["Ga", 0.1667, 0.8333, 0.2272], ["Ga", 0.0, 0.0, 0.2272], ["Ga", 0.1667, 0.3333, 0.2272], ["Ga", 0.3333, 0.6667, 0.2272], ["Ga", 0.3333, 0.1667, 0.2272], ["Ga", 0.5, 0.5, 0.2272], ["Ga", 0.6667, 0.8333, 0.2272], ["Ga", 0.5, 0.0, 0.2272], ["Ga", 0.6667, 0.3333, 0.2272], ["Ga", 0.8333, 0.6667, 0.2272], ["Ga", 0.8333, 0.1667, 0.2272], ["N", 0.1667, 0.6667, 0.2412], ["N", 0.3333, 1.0, 0.2412], ["N", 0.1667, 0.1667, 0.2412], ["N", 0.3333, 0.5, 0.2412], ["N", 0.5, 0.8333, 0.2412], ["N", 0.5, 0.3333, 0.2412], ["N", 0.6667, 0.6667, 0.2412], ["N", 0.8333, 1.0, 0.2412], ["N", 0.6667, 0.1667, 0.2412], ["N", 0.8333, 0.5, 0.2412], ["N", 0.0, 0.8333, 0.2412], ["N", 1.0, 0.3333, 0.2412], ["H", 0.3333, 1.0, 0.2635], ["H", 0.1667, 0.1667, 0.2635], ["H", 0.3333, 0.5, 0.2635], ["H", 0.5, 0.8333, 0.2635], ["H", 0.6667, 0.6667, 0.2635], ["H", 0.6667, 0.1667, 0.2635], ["H", 0.8333, 0.5, 0.2635], ["H", 0.0, 0.8333, 0.2635], ["H", 1.0, 0.3333, 0.2635], ["O", 0.3311, 0.6411, 0.6545], ["Y", 0.2976, 0.2299, 0.8004], ["O", 0.6706, 0.8365, 0.6549], ["Y", 0.6238, 0.6347, 0.6796], ["O", 0.8982, 0.7126, 0.7837], ["Y", 0.1258, 0.9355, 0.6818], ["O", 0.0377, 0.6917, 0.8359], ["O", 0.0466, 0.3134, 0.7233], ["O", 0.6007, 0.0761, 0.8613], ["O", 0.746, 0.9103, 0.8985], ["O", 0.3821, 0.6733, 0.7769], ["O", 0.4488, 0.4825, 0.7118], ["Y", 0.6857, 0.9695, 0.7429], ["O", 0.8082, 0.2172, 0.9053], ["O", 0.3045, 0.1219, 0.6542], ["O", 0.1359, 0.1457, 0.8975], ["Y", 0.8804, 0.1304, 0.81], ["Y", 0.6023, 0.1749, 0.6828], ["O", 0.485, 0.2362, 0.7129], ["O", 0.7838, 0.3156, 0.71], ["O", 0.8248, 0.188, 0.7621], ["Y", 0.724, 0.7624, 0.806], ["O", 0.2759, 0.0622, 0.8308], ["O", 0.236, 0.8455, 0.7784], ["O", 0.6039, 0.7551, 0.7227], ["Y", 0.3935, 0.8306, 0.6781], ["O", 0.1584, 0.4625, 0.9008], ["O", 0.4903, 0.4661, 0.6529], ["Y", 0.1625, 0.0384, 0.9341], ["O", 0.1374, 0.4731, 0.8378], ["O", 0.54, 0.281, 0.881], ["O", 0.0903, 0.239, 0.7898], ["O", 0.6884, 0.3476, 0.6539], ["Y", 0.2088, 0.4654, 0.7957], ["Y", 0.05, 0.1289, 0.7454], ["Y", 0.1547, 0.4768, 0.6819], ["O", 0.3268, 0.0015, 0.9122], ["O", 0.3316, 0.7032, 0.9605], ["O", 0.82, 0.6674, 0.6553], ["Y", 0.1637, 0.716, 0.7388], ["O", 0.6052, 0.6902, 0.8467], ["Nb", 0.8096, 0.0023, 0.6743], ["Y", 0.1816, 0.3311, 0.8688], ["O", 0.0489, 0.505, 0.7705], ["O", 0.5251, 0.0095, 0.7639], ["O", 0.9848, 0.4952, 0.9601], ["O", 0.4981, 0.0031, 0.9592], ["Y", 0.5338, 0.4753, 0.8591], ["O", 0.1949, 0.7199, 0.9113], ["Y", 0.898, 0.5264, 0.804], ["Y", 0.8598, 0.5203, 0.6802], ["Y", 0.092, 0.8816, 0.8074], ["O", 0.5082, 0.5219, 0.9566], ["O", 0.3903, 0.4284, 0.8981], ["Y", 0.9466, 0.9936, 0.877], ["O", 0.9293, 0.5307, 0.8887], ["O", 0.475, 0.8494, 0.909], ["O", 0.8372, 0.1587, 0.6542], ["Nb", 0.4396, 0.5997, 0.7426], ["O", 0.1923, 0.8163, 0.6551], ["O", 0.3465, 0.4205, 0.7638], ["O", 0.9745, 0.1662, 0.8514], ["O", 0.1648, 0.0505, 0.7722], ["Y", 0.3353, 0.0608, 0.7438], ["O", 0.837, 0.1696, 0.9622], ["O", 0.6835, 0.5731, 0.9007], ["O", 0.9117, 0.8649, 0.837], ["O", 0.026, 0.7943, 0.7197], ["O", 0.6526, 0.9283, 0.8133], ["Y", 0.8387, 0.7626, 0.741], ["O", 0.7286, 0.4998, 0.8359], ["Y", 0.6498, 0.2086, 0.7864], ["O", 0.0201, 0.5346, 0.7129], ["O", 0.9664, 0.9878, 0.656], ["Y", 0.5828, 0.4166, 0.7436], ["Y", 0.992, 0.6564, 0.9319], ["O", 0.1959, 0.1175, 0.7135], ["Y", 0.3315, 0.5349, 0.9332], ["O", 0.9736, 0.9696, 0.9589], ["Nb", 0.3423, 0.8579, 0.9341], ["Y", 0.8629, 0.6682, 0.867], ["Y", 0.5119, 0.3692, 0.9246], ["Y", 0.3376, 0.2894, 0.6821], ["O", 0.1724, 0.8466, 0.959], ["O", 0.8105, 0.2915, 0.8203], ["O", 0.5055, 0.0071, 0.651], ["Y", 0.4165, 0.8552, 0.8002], ["O", 0.8459, 0.9426, 0.7706], ["O", 0.306, 0.9057, 0.7112], ["O", 0.8292, 0.6478, 0.9609], ["O", 0.8762, 0.9867, 0.7123], ["O", 0.3109, 0.6394, 0.7184], ["Y", 0.6835, 0.0228, 0.9317], ["Nb", 0.9221, 0.369, 0.7388], ["Y", 0.7515, 0.2994, 0.8687], ["O", 0.3542, 0.2019, 0.9572], ["O", 0.3394, 0.3886, 0.8327], ["Y", 0.7579, 0.7581, 0.9327], ["O", 0.6147, 0.6201, 0.7663], ["O", 0.6616, 0.8464, 0.9599], ["Y", 0.985, 0.3353, 0.9333], ["O", 0.3594, 0.8177, 0.8476], ["O", 0.1806, 0.3251, 0.657], ["O", 0.4741, 0.2396, 0.7766], ["O", 0.7337, 0.5742, 0.7122], ["O", 0.1741, 0.3637, 0.9586], ["Y", 0.576, 0.8651, 0.8634], ["O", 0.0091, 0.4922, 0.6534], ["Y", 0.1522, 0.6284, 0.8671], ["O", 0.6516, 0.0051, 0.6976], ["O", 0.7684, 0.405, 0.7639], ["O", 0.9646, 0.8239, 0.905], ["Y", 0.3988, 0.0533, 0.8676]]}, "definitions": "The barrier for holes is the channel's valence edge less the insulator's, and that for electrons is the insulator's conduction edge less the channel's. By our own rule, the glass's valence edge passes over one filled level for every 20 anions, which in oxides usually puts it 0.2 to 0.7 eV under the highest, and with nitrogen can put it further. Its conduction edge passes over up to as many empty levels that are spread over fewer than ten atoms.", "run_times": ["r²SCAN and HSE06 on the channel's crystal (4 atoms): 11 s on 16 vCPUs (Intel Xeon).", "melt, quench and vibrations of the glass with PET-MAD, 6 runs (99 atoms): 1,892 to 1,961 s each on 4 vCPUs (AMD EPYC).", "r²SCAN relaxation of the glass in the DFT code, 6 runs (99 atoms): 139 to 394 s each on 16 vCPUs (AMD EPYC).", "levels of the glass in the DFT code, once with HSE06 and twice with dielectric-dependent PBE0, 6 runs (99 atoms): 186 to 513 s each on 16 vCPUs (AMD EPYC).", "melt and quench of the insulator on the channel with PET-MAD, 10 runs (281 atoms): 784 to 1,412 s each on 16 vCPUs (AMD EPYC, Intel Xeon).", "r²SCAN relaxation of the stack in the DFT code, 10 runs (371 atoms): 398 to 1,115 s each on 16 vCPUs (AMD EPYC, Intel Xeon)."]}